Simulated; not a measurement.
{"subject": "Diffusion of one N adatom on Mo(100)", "series": ["Adatoms on Mo(100), in which the adatom changes", "N adatoms on metals' bcc (100) faces, in which the substrate's metal changes"], "substrate": "The cell has Mo₉₆ and one adatom, in 12.52 × 12.52 Å at 90°, and is 23.3 Å high. It was cut from the bcc crystal (a = 3.130 Å in PBEsol), and its lowest 32 atoms are held. The clean slab was relaxed in each semilocal method, also from one random shake, which found nothing lower by over 0.02 eV. No other reconstruction was tried, whatever the real face does.", "method": {"PBEsol": "Plane-wave PAW in the DFT code, with a cutoff of 510 eV (the middle of a smooth one), 3 × 3 k-points centred on Γ, Gaussian smearing of 0.15 eV extrapolated to zero, and a dipole correction. Sites and saddles were run without spin, unless a test of each found a lower magnetic state. Each site and saddle is converged to 0.03 eV/Å on DFT's own forces, and each saddle's DFT curvature along its path is negative or nearly zero, unless a doubt says otherwise. Forces had an SCF tolerance of 1e-6 eV an atom, which is looser than the default. Each energy had the default, and the program's search for lower electronic states. In a magnetic slab that search keeps the order of the slab's moments.", "r²SCAN+rVV10": "Converged in the same way at its own lattice constant (+0.4%), with a cutoff of 510 eV. Its points began at PBEsol's, and it had no search of its own for other sites or paths.", "RPBE": "Converged in the same way at its own lattice constant (+1.4%), with a cutoff of 510 eV. PBEsol's points didn't give its barriers, so it had a search of its own, from those paths.", "search": "The learned potential PET-MAD-S v1.6.0 and then PET-OMat-S v1.0.0, corrected to this case's 55 PBEsol points, proposed the structures. From 9 unlike places it found 5 sites and traced 21 paths between sites. Exchange with the surface's atoms isn't covered. Every energy here is DFT's, but which sites a saddle joins, and the stability of each point in other directions, rest on that corrected potential.", "left_out": "The energies have no zero-point or thermal part, and no spin–orbit coupling. The cell is neutral, and the surface has no defects but those named."}, "known_errors": ["Against 87 measured barriers on flat faces, mostly of metals, r²SCAN+rVV10's median error is 26% (0.08 eV), more often too high than too low, which misses our mark of 20%. Between cases that share an adatom or a substrate and differ by over 0.1 eV, it has the right order in 169 of 186 pairs, with a mean error of 47% of the mean difference. The measurements have errors too, and those of different laboratories sometimes differ severalfold. On the 67 that all three have, the median errors are 25% in r²SCAN+rVV10, 26% in PBEsol and 19% in RPBE.", "Against 26 measured adsorption energies of metal atoms, nearly all on metals, r²SCAN+rVV10's median error is 26% (0.53 eV; always guessing the measured median gives 15%), and it binds too strongly in 21. That misses our mark of 10%.", "A harder search from other starts, begun on another potential, was made for 24 random cases of this sort. It changed none of 31 barriers by over 0.03 eV, and 2 more had a value in only one of the searches. Rearranged structures are only met by chance, and it met one over 0.1 eV below the usual search's lowest in 1 of those cases. In one its lowest site was 1.6 eV (20%) higher.", "In 15 random cases on flat metals, two more layers with a finer k-mesh and more vacuum changed barriers by a mean of 0.01 eV (2% of their mean size) and at most 0.03 eV, and adsorption energies by a mean of 0.04 eV (1% or less of their mean size) and at most 0.14 eV. In 1 case the larger cell gave no barrier. In one more the two cells' lowest sites were unlike structures, 2.8 eV apart.", "In 11 random cases on flat metals, a wider cell changed barriers by a mean of 0.01 eV (3% of their mean size) and at most 0.07 eV, and adsorption energies by a mean of 0.04 eV (1% of their mean size) and at most 0.11 eV. In one more the two cells' lowest sites were unlike structures, 1.1 eV apart."], "meanings": "An adsorption energy is from the clean slab and the free atom, and is negative where the atom binds. A barrier for hopping is the highest saddle on the lowest route that was found from the adatom's lowest site to a copy of it, less that site's energy. A structure counts as rearranged, and not as a site, if an atom of the slab has left its place, or if the adatom lies over 2 Å below where it would touch the slab from above (by covalent radii).", "doubts": ["Some of these results are doubtful; see the notes after them."], "energies_eV": {"barrier for hopping, in the easiest direction": {"PBEsol": 1.202, "r²SCAN+rVV10": 1.129, "RPBE": 0.882}, "adsorption energy": {"PBEsol": -8.198, "r²SCAN+rVV10": -7.379, "RPBE": -7.068}}, "agreement_between_methods": ["The barrier for hopping spans 0.320 eV among these 3 methods, or 30% of their mean size.", "The adsorption energy spans 1.130 eV among these 3 methods, or 15% of their mean size.", "They agree on the sign of each energy that more than one of them gives."], "rates_per_second": {"about": "At 25, 100, 250 and 400 °C, for crossing one copy of that saddle from the site that its barrier counts from, by transition-state theory with no tunnelling or recrossing. Every method takes PBEsol's prefactors, which treat the adatom alone, on a held slab, as a quantum harmonic oscillator. The prefactors haven't been checked against measurements, and an error of 0.1 eV in a barrier changes a rate 49-fold at 25 °C and 5.6-fold at 400 °C.", "hopping, in the easiest direction": {"prefactor": "7.3e12, 7.4e12, 7.5e12, 7.6e12 (from vibrations of 11.9, 12.1 and 15.1 THz at the site, and 15.2 and 18.6 THz across the saddle)", "PBEsol": "3.5e-8, 4.3e-4, 2.0e1, 7.6e3", "r²SCAN+rVV10": "6.0e-7, 4.2e-3, 1.0e2, 2.7e4", "RPBE": "9.0e-3, 9.1e0, 2.4e4, 1.9e6", "fastest_over_slowest": "2.6e5, 2.1e4, 1.2e3, 2.5e2"}}, "routes_in_PBEsol": {"barrier for hopping, in the easiest direction": "Routes of this height span the whole plane. On the corrected potential one of them has 4 moves, of 1.8, 1.8, 1.8 and 1.8 Å, and advances by (-3.1, 3.1) Å."}, "sites_and_saddles_in_PBEsol": {"lowest site": {"place": "0.2 Å from a fourfold hollow", "nearest_neighbours_A": "1 Mo at 2.12, 2 Mo at 2.13, 1 Mo at 2.14, 1 Mo at 2.15", "height_over_the_clean_slab's_outermost_atom_A": 0.58, "most_displaced_atom_of_the_slab": "Mo, by 0.35 Å", "adatom's_Bader_charge_e": -1.35, "adatom's_Hirshfeld_moment_muB": 0.0, "change_in_the_work_function_eV": -0.1, "atoms_around_the_adatom_A": "N 0.00 0.00 0.00; Mo 1.45 -1.45 -0.56; Mo -1.46 1.46 -0.55; Mo -1.49 -1.42 -0.55; Mo 1.43 1.49 -0.55; Mo 0.00 0.00 -2.15; Mo 0.01 -3.14 -1.97; Mo -3.13 0.00 -1.98; Mo 3.14 0.00 -1.97; Mo 0.00 3.13 -1.98"}, "saddle of the hop": {"energy_over_the_lowest_site_eV": 1.202, "place": "0.5 Å from a bridge", "nearest_neighbours_A": "1 Mo at 1.87, 1 Mo at 1.88", "height_over_the_clean_slab's_outermost_atom_A": 1.21, "most_displaced_atom_of_the_slab": "Mo, by 0.43 Å", "adatom's_Bader_charge_e": -1.09, "adatom's_Hirshfeld_moment_muB": 0.0, "change_in_the_work_function_eV": -0.01, "adatom's_rough_share_of_the_motion_along_the_path": 0.89, "atoms_around_the_adatom_A": "N 0.00 0.00 0.00; Mo 0.49 1.43 -1.10; Mo 0.46 -1.45 -1.11; Mo -1.13 0.00 -2.64; Mo 2.08 0.00 -2.63; Mo -2.66 -1.61 -1.25; Mo -2.69 1.65 -1.25; Mo 3.53 1.67 -1.24; Mo 3.63 -1.64 -1.24"}, "other site 1": {"energy_over_the_lowest_site_eV": 1.156, "place": "a bridge", "nearest_neighbours_A": "2 Mo at 1.86", "height_over_the_clean_slab's_outermost_atom_A": 1.37, "most_displaced_atom_of_the_slab": "Mo, by 0.35 Å", "adatom's_Bader_charge_e": -1.06, "adatom's_Hirshfeld_moment_muB": 0.0, "change_in_the_work_function_eV": 0.01, "atoms_around_the_adatom_A": "N 0.00 0.00 0.00; Mo 1.40 -0.01 -1.23; Mo -1.40 0.01 -1.23; Mo 0.00 1.60 -2.80; Mo 0.00 -1.60 -2.80; Mo 1.64 -3.10 -1.41; Mo -1.64 3.10 -1.41; Mo 1.66 3.16 -1.41; Mo -1.66 -3.16 -1.41"}}, "in_the_other_searches": {"RPBE": {"lowest site": {"place": "0.2 Å from a fourfold hollow", "nearest_neighbours_A": "1 Mo at 2.14, 1 Mo at 2.16, 2 Mo at 2.17, 1 Mo at 2.19", "size_of_the_adatom's_moment_muB": 0.0}, "saddle of the easiest hop": {"place": "0.6 Å from a bridge", "nearest_neighbours_A": "1 Mo at 1.89, 1 Mo at 1.90", "size_of_the_adatom's_moment_muB": 0.0}}}, "clean_surface": {"work_function_eV": {"PBEsol": 4.1, "r²SCAN+rVV10": 4.1, "RPBE": 3.81}, "top_layer's_d_band_centre_from_the_Fermi_level_eV": {"PBEsol": {"Mo": -0.02}}, "largest_Hirshfeld_moment_of_an_atom_muB": {"PBEsol": 0.0, "r²SCAN+rVV10": 0.7, "RPBE": 0.0}}, "free_atom": {"moment_muB": {"PBEsol": 3.0, "r²SCAN+rVV10": 3.0, "RPBE": 3.0}}, "notes_on_the_results": {"doubts": ["At the saddle of the hop an atom far from the adatom has moved by 0.4 Å, so its energy probably depends on the cell's size.", "The clean slab is magnetic in r²SCAN+rVV10 (up to 0.70 μB on an atom), but not in PBEsol and RPBE. That magnetism may be an error of the functional, which its values then carry."]}, "run_times": ["r²SCAN+rVV10 relaxation of a bulk metal in the DFT code (1 atoms): 9 s on 8 vCPUs (AMD EPYC).", "r²SCAN+rVV10 relaxation of a clean slab (96 atoms): 3,451 s on 16 vCPUs (AMD EPYC).", "PBEsol relaxation of a bulk metal in the DFT code (1 atoms): 7 s on 8 vCPUs (AMD EPYC).", "PBEsol relaxation of a clean slab, 2 runs (96 atoms): 278 to 531 s each on 16 vCPUs (AMD EPYC).", "search for sites and paths on the learned potential PET-MAD-S v1.6.0 (97 atoms): 405 s on 8 vCPUs (AMD EPYC).", "PBEsol single points that steer the search in the DFT code, 7 runs (97 atoms): 125 to 529 s each on 16 vCPUs (AMD EPYC, AMD EPYC 9755, Intel Xeon, Intel Xeon 6975P-C).", "search for sites and paths on the learned potential PET-OMat-S v1.0.0, corrected to the DFT points so far, 2 runs (97 atoms): 882 to 2,339 s each on 8 vCPUs (AMD EPYC).", "PBEsol points that settle a minimum, and its search for lower states, in the DFT code, 2 runs (97 atoms): 693 to 1,390 s each on 16 vCPUs (Intel Xeon).", "PBEsol points that settle a saddle, and its search for lower states, in the DFT code, 5 runs (97 atoms): 864 to 1,265 s each on 16 vCPUs (AMD EPYC, Intel Xeon).", "search for sites and paths on the learned potential PET-OMat-S v1.0.0, corrected to the DFT points so far, 8 runs (97 atoms): 471 to 2,333 s each on 16 vCPUs (AMD EPYC, Intel Xeon).", "PBEsol single point of a clean slab, with the search for lower states, in the DFT code (96 atoms): 1,489 s on 16 vCPUs (Intel Xeon).", "PBEsol states of a free atom in the DFT code (1 atoms): 15 s on 8 vCPUs (AMD EPYC).", "PBEsol single points for the adatom's vibrations in the DFT code, 3 runs (97 atoms): 413 to 1,085 s each on 16 vCPUs (AMD EPYC, Intel Xeon).", "r²SCAN+rVV10 single point of a clean slab, with the search for lower states, in the DFT code (96 atoms): 3,550 s on 16 vCPUs (Intel Xeon).", "r²SCAN+rVV10 states of a free atom in the DFT code (1 atoms): 41 s on 8 vCPUs (AMD EPYC).", "r²SCAN+rVV10 points that settle a minimum, and its search for lower states, in the DFT code (97 atoms): 1,568 s on 32 vCPUs (AMD EPYC).", "r²SCAN+rVV10 points that settle a saddle, and its search for lower states, in the DFT code, 2 runs (97 atoms): 1,715 to 2,041 s each on 32 vCPUs (AMD EPYC).", "RPBE relaxation of a bulk metal in the DFT code (1 atoms): 7 s on 8 vCPUs (AMD EPYC).", "RPBE relaxation of a clean slab, 2 runs (96 atoms): 254 to 824 s each on 16 vCPUs (AMD EPYC).", "RPBE single point of a clean slab, with the search for lower states, in the DFT code (96 atoms): 3,138 s on 16 vCPUs (Intel Xeon).", "RPBE states of a free atom in the DFT code (1 atoms): 16 s on 8 vCPUs (AMD EPYC).", "RPBE points that settle a minimum, and its search for lower states, in the DFT code, 3 runs (97 atoms): 1,468 to 1,673 s each on 16 vCPUs (AMD EPYC, Intel Xeon).", "RPBE points that settle a saddle, and its search for lower states, in the DFT code, 6 runs (97 atoms): 409 to 2,447 s each on 16 vCPUs (AMD EPYC, Intel Xeon).", "RPBE single points that steer the search in the DFT code, 5 runs (97 atoms): 89 to 784 s each on 16 vCPUs (AMD EPYC, Intel Xeon 6975P-C, Intel Xeon Platinum 8488C).", "RPBE single points that steer the search in the DFT code (97 atoms): 17 s on one H100.", "RPBE points that settle a saddle, and its search for lower states, in the DFT code (97 atoms): 79 s on one H100."]}